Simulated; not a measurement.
{"film": "amorphous In–Ga–Zn oxide (In:Ga:Zn = 5:1:3)", "defect": "two H in an oxygen vacancy", "series": "Pairs of H in oxygen vacancies in amorphous In–Ga–Zn oxide (In:Ga:Zn = 5:1:3), from site to site", "method": "Plane-wave PAW DFT in our DFT code, at the one k-point (¼, ¼, ¼) and at the film's own fixed lattice. r²SCAN found the structures, with the middle of a smooth cutoff at 330 eV in the searches and then at 540 eV. HSE06, DD-PBE0 and HISS are single points at those structures, at 510 eV. DD-PBE0 has 1/ε∞ = 0.255 of exact exchange, by the film's calculated ε∞, and HISS is a double range-separated hybrid. An even number of electrons was relaxed without spin, and then tested for a lower magnetic state in r²SCAN, but in the hybrids only at saddles with a narrow gap. \"HSE06, relaxed\" is no single point, but has each structure converged again in HSE06. At each charge DFT relaxed starting structures about the site, and for a full shell that stayed there a learned potential proposed more. The lowest form at the site was taken, which needn't be the lowest in the cell. Where hops were searched, it then settled, step by step, into any lower minimum that it reaches with its electrons kept, either over less than 0.2 eV or, if that minimum is no hop away, by a way no higher than its lowest hop. Values are for the settled form unless they say otherwise. At charge 0 only forms with both H on metals were searched, and others may lie lower. At +2, which was searched less widely, the pair is H₂, or one H on metal with a hydroxyl near it. A formation energy has the Fermi level at the conduction edge, counts O from ½O₂ and H from ½H₂ at rest, and has Kumagai and Oba's correction for a charge's images. A level (q/q′) is the Fermi level at which those charges tie. Levels are counted from the same method's conduction edge in the perfect cell, with its atoms at rest, so a negative one is in the gap and a positive one in the band. That edge is at Γ, from a 2×2×2 mesh. Electrons that spread over more than a quarter of the atoms are the band's, and give no value. Atoms' shares and charges, lengths and harmonic wavenumbers are r²SCAN's. A free energy adds the ideal gas and three modes for each atom that comes or goes, and no other change in the film's vibrations or edges. To see whether the glass itself had relaxed, each full shell's form was undone, with any missing O put back in the best of up to 25 holes. A form one hop away wasn't, and may include such a gain. It's the end of one of the lowest few hops, and others may end lower. In, Ga and Zn count as bonded to O within 2.65, 2.35 and 2.5 Å, and to H within 2.45, 2.2 and 2.25. A bond to O is broken or made if it passes that by 0.15 Å on both sides. Coordinates are in Å from the O, the vacant site, the H or the middle of two H.", "film's_making": "The film is modelled by 6 cubic, periodic and stoichiometric cells of 168 atoms, with no surface and no hydrogen of their own. A learned potential cooled each from a melt, at 10 K/ps from 1,900 to 700 K, at no pressure. 2 more of this film's cells were dropped for beginning to crystallise. r²SCAN relaxed the cells to zero pressure, though a cube keeps a shear stress of about 1 GPa, and aged them: it put a vacancy (neutral, and +2) or a proton at each O, or a hydride beside each metal atom, relaxed, undid that and relaxed again, and kept any form that was over 0.04 eV lower with no O–O or metal–metal bond. A wider search can still find lower ones. A sputtered or ALD film isn't made so, and its structure may differ.", "known_errors": "At 34 sites r²SCAN's search was repeated with twice the effort and another seed. Of their 60 forms, 49 kept their energy within 0.05 eV. Seven came out lower, by up to 0.4 eV (about 30% of r²SCAN's gap), and four higher, by up to 0.75. Forms in five compositions were relaxed again in cells eight times as large, in r²SCAN at the lower cutoff and with no new search. Some bare vacancies then gave their electrons to the band, and fell by 0.4 to 1.5 eV (30% of r²SCAN's gap or more), so the small cell can hold forms that a film wouldn't. They were all three neutral ones whose filled level lay within 0.3 eV of the conduction edge, three of 13 from there to 0.7, and seven of nine at +1 within 0.6, but none of 13 deeper forms. With electrons kept at the defect, 39 levels moved by 0.05 eV (root mean square; 4% of that gap), and 81 formation energies by 0.06, but 20 others, in which more than five atoms move over 0.5 Å, by 0.18 (15%). At the same structures, 16 r²SCAN levels differed in VASP by 0.04 eV, and 40 formation energies by 0.07 (root mean squares; 3 and 5% of the gap). From each method's conduction edge, 29 levels lay on average 0.57 eV higher in r²SCAN than in the RPA with G₀W₀'s edge, and 0.40 higher in HSE06 (19 and 14% of G₀W₀'s gap). DD-PBE0's and HISS's differed from the RPA's by 2 and 5% of it (root mean squares), though their gaps are 17% wider.", "lab_check": "We found no measured thermodynamic level or formation energy of this defect in an amorphous film, so those and their trends with composition are unchecked. HSE06's gap of amorphous InGaZnO₄ is 21% under measured ones, and DD-PBE0's and HISS's are 8 to 9% over.", "cell": {"atoms": "In40 Ga8 Zn24 O96", "side_Å": 12.89, "film's_density_g/cm³": 6.31}, "site": "cell 1, site 163 (In2Zn), an O that was chosen at random, apart from its cell's others", "that_O_in_the_perfect_film": {"its_metals_(and_how_many_O_each_has)": "Zn at 1.99 Å (5 O), In at 2.05 Å (5 O), In at 2.09 Å (6 O)", "Bader_charge_e": -1.27, "electron's_potential_energy_over_the_mean_at_O_eV": 0.61, "atoms_within_3.5_Å_xyz": "O 0.00 0.00 0.00; Zn 0.83 1.71 0.61; In 1.13 -1.69 -0.22; In -1.11 0.92 -1.52; O -1.21 1.10 2.32; O -0.37 2.77 -0.66; O 1.60 -1.60 1.78; O 2.65 1.29 -0.28; In 0.42 -0.18 3.04; O 1.71 -1.28 -2.23; O -2.06 -0.97 -2.09; Zn -1.55 -2.59 1.14; O -0.61 -3.15 -0.44; O -3.01 1.28 -0.38; O 1.92 1.27 2.37; O 0.40 1.31 -3.04; O -1.14 -1.63 2.85"}, "cell's_gap_eV": {"r²SCAN": 1.08, "HSE06": 2.11, "DD-PBE0": 2.85, "HISS": 3.04, "HSE06, relaxed": 2.16}, "calculated_static_permittivity_in_the_correction": 14.3, "charges": [{"charge": "+2", "starting_structures": "31", "hydrogen_is": "one H on metal and a hydroxyl", "hydrogen": [{"nearest_O_Å": 2.815, "its_metals": "In at 1.96 Å (5 O), In at 1.99 Å (5 O)", "other_H_Å": 2.761, "Bader_charge_e": -0.47}, {"nearest_O_Å": 0.991, "next_O_Å": 1.73, "between_those_O_Å": 2.71, "nearest_O's_metals": "Zn at 2.04 Å (4 O), Zn at 2.11 Å (4 O), In at 2.30 Å (5 O)", "other_H_Å": 2.761, "Bader_charge_e": 0.6}], "from_the_chosen_site_Å": 1.19, "film's_change": {"furthest_move": "O by 0.68 Å", "move_over_0.5_Å": "1 O", "bonds_broken": "2 In–O and 1 Zn–O", "bonds_made": "2 In–O and 1 Zn–O"}, "atoms_within_3.5_Å_xyz": "H 1.12 -0.63 -0.51; H -1.12 0.63 0.51; In 0.02 0.38 -1.82; O -1.64 0.86 -0.30; O -0.17 0.55 1.96; O 0.74 2.13 -0.87; Zn 1.99 1.44 0.43; O -1.00 -1.49 -2.30; O -2.12 -1.93 0.64; Zn -1.02 2.80 -0.28; In -1.82 -0.84 2.49; In 2.30 -2.20 -0.50; Zn -0.49 -3.09 0.88; In 1.47 -0.67 2.84; O -0.10 -2.12 2.61", "H's_wavenumbers_cm⁻¹": [3210, 1270, 1122, 1002, 784, 646], "formation_energy_eV": {"r²SCAN": 1.41, "HSE06": 1.59, "DD-PBE0": 2.24, "HISS": 2.59, "HSE06, relaxed": 1.66}, "of_which_the_images'_correction_in_r²SCAN_eV": 0.3, "to_add_for_a_free_energy_eV": {"for its O, against 0.2 bar of O₂": {"100 °C": -0.39}, "for its H, against 0.05 bar of H₂": {"100 °C": 0.73}, "note": "Those two gases can't be in equilibrium together. In H₂, water sets a far lower potential for O, which wasn't calculated."}}, {"charge": "+1", "starting_structures": "2, of which 2 gave electrons to the conduction band", "no_form": "r²SCAN found none here, and the hybrids weren't tried."}, {"charge": "0", "starting_structures": "39", "hydrogen_is": "two H on metals", "hydrogen": [{"nearest_O_Å": 2.781, "its_metals": "In at 1.94 Å (4 O), In at 2.06 Å (5 O)", "other_H_Å": 5.041, "Bader_charge_e": -0.48}, {"nearest_O_Å": 2.642, "its_metals": "In at 1.82 Å (5 O), Zn at 1.99 Å (4 O)", "other_H_Å": 5.041, "Bader_charge_e": -0.43}], "from_the_chosen_site_Å": 2.62, "film's_change": {"furthest_move": "O by 0.69 Å", "move_over_0.5_Å": "1 O and 1 Zn", "bonds_broken": "2 In–O and 1 Zn–O", "bonds_made": "2 In–O and 1 Zn–O"}, "atoms_within_3.5_Å_xyz": "In 0.47 0.74 -0.77; O -1.25 -0.59 -0.93; O 0.88 0.87 1.24; Zn -2.24 -0.14 0.64; O 1.36 -1.17 -1.61; H -0.64 2.32 -0.74; H 0.64 -2.32 0.74; In -0.14 -2.66 -0.86; Ga 1.05 -0.40 2.63; O -1.84 0.85 2.36; O 0.98 1.25 -2.80; In -0.26 2.28 2.60; O -0.29 -1.56 3.09", "H's_wavenumbers_cm⁻¹": [1471, 1245, 751, 704, 666, 659], "formation_energy_eV": {"r²SCAN": 2.84, "HSE06": 2.81, "DD-PBE0": 2.81, "HISS": 3.12, "HSE06, relaxed": 2.81}, "formation_energy_at_the_chosen_site,_before_it_settles_eV": {"r²SCAN": 3.93, "HSE06": 3.74, "DD-PBE0": 3.74, "HISS": 3.89, "HSE06, relaxed": 3.75}, "to_add_for_a_free_energy_eV": {"for its O, against 0.2 bar of O₂": {"100 °C": -0.39}, "for its H, against 0.05 bar of H₂": {"100 °C": 0.57}, "note": "Those two gases can't be in equilibrium together. In H₂, water sets a far lower potential for O, which wasn't calculated."}}], "level_(+2/0)_from_the_conduction_edge_eV": {"r²SCAN": 0.71, "HSE06": 0.61, "DD-PBE0": 0.28, "HISS": 0.27, "HSE06, relaxed": 0.57}, "stable_charge_at_the_conduction_edge,_before_any_hop": {"r²SCAN": "+2", "HSE06": "+2", "DD-PBE0": "+2", "HISS": "+2", "HSE06, relaxed": "+2"}, "those_methods_agree_on_it": true, "formation_energy_of_this_site's_vacancy_with_no_H,_before_any_settling_elsewhere,_by_charge_eV": {"+2": {"r²SCAN": 2.54, "HSE06": 2.79, "DD-PBE0": 3.46, "HISS": 4.04, "HSE06, relaxed": 2.85}, "0": {"r²SCAN": 2.99, "HSE06": 2.75, "DD-PBE0": 2.78, "HISS": 3.2, "HSE06, relaxed": 2.77}}, "energy_of_filling_it_from_H₂,_for_each_H,_with_electrons_at_the_conduction_edge_eV": {"from charge 0 to 0": {"r²SCAN": 0.47, "HSE06": 0.49, "DD-PBE0": 0.48, "HISS": 0.34, "HSE06, relaxed": 0.49}, "from charge +2 to 0": {"r²SCAN": 0.69, "HSE06": 0.47, "DD-PBE0": 0.14, "HISS": -0.07, "HSE06, relaxed": 0.45}}, "notes": ["At charge 0, it settled outside the places or the bonding that were searched, and the values are for where it went."], "note_on_the_runs": "A run of rough relaxations has up to four, with the time of all and the steps of the longest.", "run_times": ["rough r²SCAN relaxations of a search, in our DFT code, 30 runs (168 to 169 atoms): 58 to 787 s each on 8 vCPUs (AMD EPYC, Intel Xeon).", "relaxations with a learned potential, and not DFT, 2 runs (169 atoms): 7 s each on one shared H100.", "r²SCAN relaxation and single point, in our DFT code, 5 runs (168 to 169 atoms): 229 to 284 s each on 8 vCPUs (AMD EPYC).", "single points in HSE06, DD-PBE0, HISS, with the search for lower states, in our DFT code, 4 runs (168 to 169 atoms): 39 to 40 s each on one H200.", "HSE06 relaxation and single point, in our DFT code, 4 runs (168 to 169 atoms): 23 to 36 s each on one H200.", "r²SCAN force constants by finite differences, in our DFT code, 3 runs (168 to 169 atoms): 265 to 773 s each on 8 vCPUs (AMD EPYC, Intel Xeon).", "the molecule O₂ in each method, in our DFT code (2 atoms): 43 s on one H200.", "the molecule H₂ in each method, in our DFT code (2 atoms): 44 s on one H200.", "r²SCAN relaxation and single point, in our DFT code (168 atoms): 18 s on one H200.", "single points in r²SCAN, HSE06, DD-PBE0, HISS, with the search for lower states, in our DFT code (168 atoms): 125 s on one H100.", "single points in HSE06, with the search for lower states, in our DFT code (168 atoms): 44 s on one H200."]}